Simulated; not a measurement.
{"formula": "La2Pt4CuAl3", "space_group": "P-4m2", "property": "plasma frequency and Fermi velocity", "method": {"name": "r²SCAN", "program": "The DFT code and BoltzTraP2 26.3.1", "known_error": "In our tests on 28 metals, its plasma frequencies missed the measured ones by 13% in the median and were mostly too high, most of all in the magnets Fe and FeSn, at 1.7 and 2.6 times the measured."}, "notes": ["BoltzTraP2 interpolated the bands from 693 irreducible k-points. The sums over the Fermi surface are at 300 K, without spin–orbit coupling. The plasma frequency is Drude's, unscreened. All electrons are taken to have one mean free path λ, which isn't calculated. Correlations that make electrons heavier are left out."], "values": {"plasma_frequency_eV": 4.09, "rms_fermi_velocity_1e5_m_per_s": 4.37, "resistivity_times_mean_free_path_1e-16_ohm_m2": 13.7, "lowest_plasma_frequency_eV": 2.6, "highest_plasma_frequency_eV": 4.66, "resistivity_times_mean_free_path_along_best_axis_1e-16_ohm_m2": 10.5, "resistivity_times_mean_free_path_along_worst_axis_1e-16_ohm_m2": 36.3}, "structure": {"cell": {"a": 4.251, "c": 10.614}, "sites": [["La", "2g", 0, 0.5, 0.2568], ["Pt", "1a", 0, 0, 0], ["Pt", "1b", 0.5, 0.5, 0], ["Pt", "2g", 0, 0.5, 0.6375], ["Cu", "1c", 0.5, 0.5, 0.5], ["Al", "1d", 0, 0, 0.5], ["Al", "2g", 0, 0.5, 0.8753]], "relaxed_in": "r²SCAN", "starting_structure": "a calculated one from the Alexandria database"}, "ground_state": {"method": "r²SCAN", "program": "dft", "energy_above_hull_meV_per_atom": 33, "magnetic_order": "none"}, "notes_on_the_results": {"notes": ["The plasma frequency is 4.66 eV in the ab plane and 2.60 along c, with a root mean square of 4.09. On their own k-mesh, these sums have 0.64 states per eV and atom at the Fermi level.", "The resistivity times λ is 10.5 × 10⁻¹⁶ Ω m² in the ab plane and 36.3 along c, with a harmonic mean of 13.7."]}, "run_times": {"this_property": ["r²SCAN single point with band energies (10 atoms, 256 k-points, bands at 50 k-points): 20 s on 4 vCPUs (AMD EPYC).", "r²SCAN single point with band energies, 6 runs (10 atoms, 256 k-points): from 15 s (bands at 115 k-points) to 29 s (bands at 693 k-points) on 16 vCPUs (AMD EPYC), summing to 2.2 min.", "BoltzTraP2, band interpolation and Boltzmann transport, 4 runs (10 atoms, 10 bands): from 6 s (115 irreducible k-points) to 11 s (693 irreducible k-points) on 4 vCPUs (AMD EPYC), summing to 30 s.", "Together these used 39 vCPU-minutes."]}}